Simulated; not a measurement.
{"material": "amorphous Si₀.₆Zr₀.₄O₂ on 4H-SiC", "family": "amorphous insulators on GaN and silicon carbide", "design": {"channel": "4H-SiC", "host": "Si", "guest": "Zr", "share": 0.4, "nitrogen": 0}, "what": "one periodic stack of amorphous Si₀.₆Zr₀.₄O₂ and 4H-SiC(0001), with two interfaces", "formula": "Zr14C120H24O82Si141", "method": "Quenched from the melt with the learned potential PET-MAD, and partly relaxed in r²SCAN with the channel's inner planes held. The barriers use this stack's line-up, HSE06 edges for the channel, and dielectric-dependent PBE0 edges for the vibrating glass. The channel is two mirrored halves, whose backs are capped with hydrogen and face each other across a gap.", "check_against_measurements": {"summary": "Barriers for holes were compared with 18 photoemission values from three groups, mostly of simple oxides on GaN. A change of insulator within one group's values was 0.63 eV off, against 1.03 eV for predicting no change, but among the metal oxides alone it was hardly better than predicting no change. Barriers for electrons failed the same check (1.6 eV off, no better than no change), and oxynitrides, the interface's own dipole and the other properties are unchecked.", "properties": {"barrier for holes": {"bar": "missed, with an error in a change of 0.63 eV, where 0.5 was allowed and predicting no change gives 1.03", "least_change_taken_as_resolved": "0.65 eV"}}, "failed": {"barrier for electrons": "an error in a change of 1.63 eV, against a bar of 0.50 and 1.60 for predicting no change"}}, "known_limit": "Against 12 measured cases on GaN and SiC, ten of this method's conduction edges were within about 0.8 eV, as often high as low. MgO's was about 3 eV too low, and that of an oxide of Al and Ti 1.5 eV too high. So a change in the barrier for electrons between insulators was no better than predicting none.", "caveats": ["By our own rule, a cell is partly crystallised if its cations' strongest Bragg peak is over half a perfect crystal's. Glassy ones have 0.15 to 0.4 of it, and some lie between.", "The hybrid's gaps of these glasses can miss those of real films by about 2 eV either way. Silica's is 9.9 eV against a measured 8.9 (Afanas'ev and Stesmans, 2000), and MgO's barriers on GaN are 2.3 eV for holes and 0.1 for electrons, against a measured 1.2 and 2.8 (Supardan and colleagues, 2019)."], "against_photoemission": "This very pair wasn't compared. In the check's SiO₂ on 4H-SiC, the insulator's conduction edge over the channel's valence edge is 0.13 eV above one group's measured value, and the barrier for holes is 0.88 eV above one group's measured value. This design may miss by another amount.", "quench_ps": 13.8, "partly_crystallised": false, "strongest_bragg_peak_of_the_cations": 0.242, "barriers_ev": {"electrons": 1.46, "holes": 3.161}, "r2scan_gap_at_one_k_point_ev": 1.94, "largest_force_left_ev_angstrom": 0.083, "structure_from_learned_potential": {"lattice_angstrom": [[9.228, 5.328, 0.0], [-9.228, 5.328, 0.0], [0.0, 0.0, 46.161]], "sites_fractional": [["Si", 0.999, 0.5023, 0.5934], ["Si", 0.1643, 0.8356, 0.5924], ["Si", 0.9977, 0.0016, 0.5906], ["Si", 0.1644, 0.3334, 0.5929], ["Si", 0.3303, 0.6741, 0.5951], ["Si", 0.3352, 0.17, 0.5936], ["Si", 0.5027, 0.5084, 0.5953], ["Si", 0.6693, 0.8356, 0.5922], ["Si", 0.503, 0.0016, 0.595], ["Si", 0.6699, 0.3326, 0.5946], ["Si", 0.8339, 0.6709, 0.5938], ["Si", 0.8365, 0.1664, 0.5915], ["C", 0.1648, 0.6688, 0.5797], ["C", 0.3365, 0.0025, 0.5808], ["C", 0.1682, 0.1684, 0.5793], ["C", 0.3323, 0.504, 0.582], ["C", 0.5002, 0.8355, 0.5806], ["C", 0.5032, 0.3381, 0.5818], ["C", 0.6679, 0.6685, 0.5795], ["C", 0.8332, 0.0013, 0.5779], ["C", 0.6676, 0.1664, 0.5805], ["C", 0.8316, 0.5019, 0.5804], ["C", 0.9984, 0.8353, 0.5792], ["C", 0.0002, 0.3359, 0.5793], ["Si", 0.1664, 0.6668, 0.5391], ["Si", 0.3344, 0.0005, 0.5394], ["Si", 0.1673, 0.1671, 0.5387], ["Si", 0.3333, 0.5011, 0.54], ["Si", 0.4996, 0.8337, 0.5394], ["Si", 0.5011, 0.3348, 0.5399], ["Si", 0.6668, 0.6664, 0.5391], ["Si", 0.833, 1.0, 0.538], ["Si", 0.6663, 0.1663, 0.5392], ["Si", 0.8325, 0.5003, 0.5394], ["Si", 0.9992, 0.8331, 0.5386], ["Si", 0.0001, 0.3341, 0.5388], ["C", 0.1667, 0.5, 0.5256], ["C", 0.3333, 0.8333, 0.5256], ["C", 0.1667, 1.0, 0.5256], ["C", 0.3333, 0.3333, 0.5256], ["C", 0.5, 0.6667, 0.5256], ["C", 0.5, 0.1667, 0.5256], ["C", 0.6667, 0.5, 0.5256], ["C", 0.8333, 0.8333, 0.5256], ["C", 0.6667, 1.0, 0.5256], ["C", 0.8333, 0.3333, 0.5256], ["C", 0.0, 0.6667, 0.5256], ["C", 0.0, 0.1667, 0.5256], ["Si", 0.1667, 0.5, 0.4846], ["Si", 0.3333, 0.8333, 0.4846], ["Si", 0.1667, 1.0, 0.4846], ["Si", 0.3333, 0.3333, 0.4846], ["Si", 0.5, 0.6667, 0.4846], ["Si", 0.5, 0.1667, 0.4846], ["Si", 0.6667, 0.5, 0.4846], ["Si", 0.8333, 0.8333, 0.4846], ["Si", 0.6667, 1.0, 0.4846], ["Si", 0.8333, 0.3333, 0.4846], ["Si", 0.0, 0.6667, 0.4846], ["Si", 0.0, 0.1667, 0.4846], ["C", 0.1667, 0.6667, 0.4709], ["C", 0.3333, 0.0, 0.4709], ["C", 0.1667, 0.1667, 0.4709], ["C", 0.3333, 0.5, 0.4709], ["C", 0.5, 0.8333, 0.4709], ["C", 0.5, 0.3333, 0.4709], ["C", 0.6667, 0.6667, 0.4709], ["C", 0.8333, 0.0, 0.4709], ["C", 0.6667, 0.1667, 0.4709], ["C", 0.8333, 0.5, 0.4709], ["C", 0.0, 0.8333, 0.4709], ["C", 0.0, 0.3333, 0.4709], ["Si", 0.1667, 0.6667, 0.43], ["Si", 0.3333, 0.0, 0.43], ["Si", 0.1667, 0.1667, 0.43], ["Si", 0.3333, 0.5, 0.43], ["Si", 0.5, 0.8333, 0.43], ["Si", 0.5, 0.3333, 0.43], ["Si", 0.6667, 0.6667, 0.43], ["Si", 0.8333, 0.0, 0.43], ["Si", 0.6667, 0.1667, 0.43], ["Si", 0.8333, 0.5, 0.43], ["Si", 0.0, 0.8333, 0.43], ["Si", 0.0, 0.3333, 0.43], ["C", 1.0, 0.5, 0.4165], ["C", 0.1667, 0.8333, 0.4165], ["C", 0.0, 0.0, 0.4165], ["C", 0.1667, 0.3333, 0.4165], ["C", 0.3333, 0.6667, 0.4165], ["C", 0.3333, 0.1667, 0.4165], ["C", 0.5, 0.5, 0.4165], ["C", 0.6667, 0.8333, 0.4165], ["C", 0.5, 1.0, 0.4165], ["C", 0.6667, 0.3333, 0.4165], ["C", 0.8333, 0.6667, 0.4165], ["C", 0.8333, 0.1667, 0.4165], ["Si", 1.0, 0.5, 0.3755], ["Si", 0.1667, 0.8333, 0.3755], ["Si", 0.0, 0.0, 0.3755], ["Si", 0.1667, 0.3333, 0.3755], ["Si", 0.3333, 0.6667, 0.3755], ["Si", 0.3333, 0.1667, 0.3755], ["Si", 0.5, 0.5, 0.3755], ["Si", 0.6667, 0.8333, 0.3755], ["Si", 0.5, 1.0, 0.3755], ["Si", 0.6667, 0.3333, 0.3755], ["Si", 0.8333, 0.6667, 0.3755], ["Si", 0.8333, 0.1667, 0.3755], ["C", 0.1667, 0.6667, 0.3618], ["C", 0.3333, 0.0, 0.3618], ["C", 0.1667, 0.1667, 0.3618], ["C", 0.3333, 0.5, 0.3618], ["C", 0.5, 0.8333, 0.3618], ["C", 0.5, 0.3333, 0.3618], ["C", 0.6667, 0.6667, 0.3618], ["C", 0.8333, 0.0, 0.3618], ["C", 0.6667, 0.1667, 0.3618], ["C", 0.8333, 0.5, 0.3618], ["C", 0.0, 0.8333, 0.3618], ["C", 0.0, 0.3333, 0.3618], ["H", 0.1667, 0.6667, 0.3386], ["H", 0.3333, 0.0, 0.3386], ["H", 0.1667, 0.1667, 0.3386], ["H", 0.3333, 0.5, 0.3386], ["H", 0.5, 0.8333, 0.3386], ["H", 0.5, 0.3333, 0.3386], ["H", 0.6667, 0.6667, 0.3386], ["H", 0.8333, 0.0, 0.3386], ["H", 0.6667, 0.1667, 0.3386], ["H", 0.8333, 0.5, 0.3386], ["H", 0.0, 0.8333, 0.3386], ["H", 0.0, 0.3333, 0.3386], ["Si", 0.0033, 0.5037, 0.0007], ["Si", 0.1738, 0.8398, 0.9991], ["Si", 0.0053, 0.0008, 0.9977], ["Si", 0.1666, 0.3347, 0.9999], ["Si", 0.3365, 0.672, 0.9985], ["Si", 0.3337, 0.171, 0.9994], ["Si", 0.5023, 0.5012, 0.9988], ["Si", 0.6666, 0.8314, 0.9987], ["Si", 0.5048, 0.004, 0.0019], ["Si", 0.6669, 0.3348, 0.9993], ["Si", 0.8363, 0.6675, 0.9994], ["Si", 0.838, 0.1743, 0.9985], ["C", 0.17, 0.6712, 0.013], ["C", 0.3368, 0.0049, 0.0139], ["C", 0.1665, 0.1686, 0.0134], ["C", 0.335, 0.5027, 0.0121], ["C", 0.5028, 0.8346, 0.0137], ["C", 0.501, 0.3354, 0.0132], ["C", 0.6691, 0.6675, 0.0135], ["C", 0.8357, 0.0029, 0.0107], ["C", 0.672, 0.171, 0.0137], ["C", 0.8348, 0.5011, 0.0131], ["C", 0.0035, 0.8346, 0.0127], ["C", 0.0018, 0.336, 0.0143], ["Si", 0.1674, 0.6677, 0.0542], ["Si", 0.3335, 0.0009, 0.0545], ["Si", 0.1664, 0.1668, 0.0542], ["Si", 0.3337, 0.5006, 0.0538], ["Si", 0.5004, 0.8329, 0.0544], ["Si", 0.5001, 0.3337, 0.0541], ["Si", 0.667, 0.6667, 0.0542], ["Si", 0.8339, 0.0007, 0.0533], ["Si", 0.6682, 0.1677, 0.0545], ["Si", 0.8333, 0.5002, 0.0542], ["Si", 0.0007, 0.8336, 0.0539], ["Si", 1.0, 0.3333, 0.0547], ["C", 0.1667, 0.5, 0.0681], ["C", 0.3333, 0.8333, 0.0681], ["C", 0.1667, 1.0, 0.0681], ["C", 0.3333, 0.3333, 0.0681], ["C", 0.5, 0.6667, 0.0681], ["C", 0.5, 0.1667, 0.0681], ["C", 0.6667, 0.5, 0.0681], ["C", 0.8333, 0.8333, 0.0681], ["C", 0.6667, 1.0, 0.0681], ["C", 0.8333, 0.3333, 0.0681], ["C", 0.0, 0.6667, 0.0681], ["C", 0.0, 0.1667, 0.0681], ["Si", 0.1667, 0.5, 0.1091], ["Si", 0.3333, 0.8333, 0.1091], ["Si", 0.1667, 1.0, 0.1091], ["Si", 0.3333, 0.3333, 0.1091], ["Si", 0.5, 0.6667, 0.1091], ["Si", 0.5, 0.1667, 0.1091], ["Si", 0.6667, 0.5, 0.1091], ["Si", 0.8333, 0.8333, 0.1091], ["Si", 0.6667, 1.0, 0.1091], ["Si", 0.8333, 0.3333, 0.1091], ["Si", 0.0, 0.6667, 0.1091], ["Si", 0.0, 0.1667, 0.1091], ["C", 0.1667, 0.6667, 0.1228], ["C", 0.3333, 0.0, 0.1228], ["C", 0.1667, 0.1667, 0.1228], ["C", 0.3333, 0.5, 0.1228], ["C", 0.5, 0.8333, 0.1228], ["C", 0.5, 0.3333, 0.1228], ["C", 0.6667, 0.6667, 0.1228], ["C", 0.8333, 0.0, 0.1228], ["C", 0.6667, 0.1667, 0.1228], ["C", 0.8333, 0.5, 0.1228], ["C", 0.0, 0.8333, 0.1228], ["C", 0.0, 0.3333, 0.1228], ["Si", 0.1667, 0.6667, 0.1636], ["Si", 0.3333, 0.0, 0.1636], ["Si", 0.1667, 0.1667, 0.1636], ["Si", 0.3333, 0.5, 0.1636], ["Si", 0.5, 0.8333, 0.1636], ["Si", 0.5, 0.3333, 0.1636], ["Si", 0.6667, 0.6667, 0.1636], ["Si", 0.8333, 0.0, 0.1636], ["Si", 0.6667, 0.1667, 0.1636], ["Si", 0.8333, 0.5, 0.1636], ["Si", 0.0, 0.8333, 0.1636], ["Si", 0.0, 0.3333, 0.1636], ["C", 1.0, 0.5, 0.1772], ["C", 0.1667, 0.8333, 0.1772], ["C", 0.0, 0.0, 0.1772], ["C", 0.1667, 0.3333, 0.1772], ["C", 0.3333, 0.6667, 0.1772], ["C", 0.3333, 0.1667, 0.1772], ["C", 0.5, 0.5, 0.1772], ["C", 0.6667, 0.8333, 0.1772], ["C", 0.5, 1.0, 0.1772], ["C", 0.6667, 0.3333, 0.1772], ["C", 0.8333, 0.6667, 0.1772], ["C", 0.8333, 0.1667, 0.1772], ["Si", 1.0, 0.5, 0.2182], ["Si", 0.1667, 0.8333, 0.2182], ["Si", 0.0, 0.0, 0.2182], ["Si", 0.1667, 0.3333, 0.2182], ["Si", 0.3333, 0.6667, 0.2182], ["Si", 0.3333, 0.1667, 0.2182], ["Si", 0.5, 0.5, 0.2182], ["Si", 0.6667, 0.8333, 0.2182], ["Si", 0.5, 1.0, 0.2182], ["Si", 0.6667, 0.3333, 0.2182], ["Si", 0.8333, 0.6667, 0.2182], ["Si", 0.8333, 0.1667, 0.2182], ["C", 0.1667, 0.6667, 0.2318], ["C", 0.3333, 0.0, 0.2318], ["C", 0.1667, 0.1667, 0.2318], ["C", 0.3333, 0.5, 0.2318], ["C", 0.5, 0.8333, 0.2318], ["C", 0.5, 0.3333, 0.2318], ["C", 0.6667, 0.6667, 0.2318], ["C", 0.8333, 0.0, 0.2318], ["C", 0.6667, 0.1667, 0.2318], ["C", 0.8333, 0.5, 0.2318], ["C", 0.0, 0.8333, 0.2318], ["C", 0.0, 0.3333, 0.2318], ["H", 0.1667, 0.6667, 0.255], ["H", 0.3333, 0.0, 0.255], ["H", 0.1667, 0.1667, 0.255], ["H", 0.3333, 0.5, 0.255], ["H", 0.5, 0.8333, 0.255], ["H", 0.5, 0.3333, 0.255], ["H", 0.6667, 0.6667, 0.255], ["H", 0.8333, 0.0, 0.255], ["H", 0.6667, 0.1667, 0.255], ["H", 0.8333, 0.5, 0.255], ["H", 0.0, 0.8333, 0.255], ["H", 0.0, 0.3333, 0.255], ["O", 0.8282, 0.0004, 0.8729], ["O", 0.2011, 0.3594, 0.6997], ["O", 0.2993, 0.5476, 0.7433], ["Zr", 0.2592, 0.7047, 0.7491], ["Si", 0.8788, 0.677, 0.8536], ["Zr", 0.1882, 0.0174, 0.9363], ["O", 0.9813, 0.682, 0.8266], ["O", 0.792, 0.6053, 0.7433], ["Si", 0.8839, 0.9197, 0.7132], ["O", 0.9879, 0.5013, 0.6283], ["O", 0.3052, 0.8711, 0.8532], ["O", 0.4467, 0.4345, 0.8482], ["Si", 0.0312, 0.2494, 0.7047], ["Si", 0.2551, 0.7633, 0.8817], ["O", 0.2031, 0.7222, 0.7894], ["O", 0.3411, 0.6935, 0.9634], ["O", 0.0654, 0.655, 0.7353], ["Zr", 0.273, 0.138, 0.7707], ["O", 0.3188, 0.2611, 0.8053], ["O", 0.3187, 0.1714, 0.9645], ["O", 0.3964, 0.7683, 0.897], ["O", 0.7096, 0.6133, 0.843], ["O", 0.8447, 0.8651, 0.6791], ["O", 0.9505, 0.8397, 0.8654], ["Si", 0.3023, 0.152, 0.6629], ["O", 0.5086, 0.775, 0.6741], ["O", 0.0098, 0.4933, 0.9651], ["Si", 0.0141, 0.3553, 0.9511], ["Si", 0.0193, 0.1614, 0.645], ["Si", 0.9632, 0.7212, 0.7436], ["O", 0.6874, 0.3184, 0.6303], ["O", 0.9878, 0.0083, 0.6267], ["O", 0.3819, 0.0519, 0.7428], ["O", 0.5152, 0.5384, 0.6301], ["O", 0.1444, 0.3346, 0.9643], ["O", 0.8579, 0.2095, 0.9619], ["Si", 0.9271, 0.9433, 0.8888], ["Zr", 0.3775, 0.8446, 0.663], ["Si", 0.5532, 0.417, 0.6984], ["O", 0.6004, 0.4056, 0.7816], ["O", 0.6604, 0.3244, 0.9642], ["O", 0.0251, 0.9952, 0.963], ["Zr", 0.5423, 0.338, 0.8223], ["O", 0.7864, 0.9844, 0.7833], ["Si", 0.0772, 0.4272, 0.883], ["O", 0.1777, 0.3651, 0.8719], ["O", 0.5167, 0.8987, 0.7484], ["O", 0.552, 0.0483, 0.6927], ["O", 0.8298, 0.6609, 0.9637], ["O", 0.0844, 0.0527, 0.9018], ["O", 0.9643, 0.2584, 0.7787], ["O", 0.4691, 0.1196, 0.818], ["O", 0.7362, 0.8726, 0.7311], ["Zr", 0.8575, 0.5185, 0.6576], ["O", 0.6827, 0.8388, 0.627], ["O", 0.1953, 0.8192, 0.9081], ["O", 0.9857, 0.8518, 0.7217], ["Zr", 0.2127, 0.2447, 0.8452], ["O", 0.702, 0.3049, 0.8996], ["O", 0.1352, 0.1248, 0.6666], ["O", 0.8047, 0.8404, 0.9128], ["O", 0.5157, 0.0084, 0.6319], ["O", 0.4778, 0.5118, 0.7083], ["Zr", 0.6751, 0.6603, 0.9407], ["O", 0.8711, 0.5639, 0.8776], ["Si", 0.9596, 0.1106, 0.791], ["O", 0.5148, 0.0083, 0.9668], ["Zr", 0.6098, 0.1755, 0.933], ["Si", 0.7988, 0.3885, 0.8723], ["O", 0.1396, 0.3055, 0.628], ["O", 0.9794, 0.3393, 0.7242], ["O", 0.2022, 0.9508, 0.8101], ["O", 0.1499, 0.5962, 0.8732], ["Zr", 0.6306, 0.6995, 0.6592], ["Zr", 0.3735, 0.8553, 0.9363], ["O", 0.7938, 0.3412, 0.6816], ["O", 0.9859, 0.0923, 0.7175], ["O", 0.3287, 0.8259, 0.7101], ["O", 0.4012, 0.0694, 0.9226], ["Si", 0.5643, 0.5973, 0.8609], ["O", 0.0664, 0.0754, 0.7716], ["O", 0.4338, 0.2776, 0.6804], ["O", 0.8431, 0.6824, 0.6301], ["O", 0.2679, 0.9901, 0.6721], ["O", 0.6797, 0.5334, 0.677], ["O", 0.3382, 0.1771, 0.6287], ["O", 0.0379, 0.3878, 0.917], ["O", 0.6588, 0.81, 0.9633], ["Si", 0.8777, 0.282, 0.7528], ["O", 0.8504, 0.1546, 0.6273], ["O", 0.6047, 0.9906, 0.917], ["O", 0.2959, 0.1214, 0.8569], ["O", 0.008, 0.7922, 0.7752], ["O", 0.1528, 0.8441, 0.6271], ["Si", 0.3258, 0.0148, 0.8369], ["O", 0.5121, 0.5067, 0.9635], ["Zr", 0.7084, 0.1698, 0.6597], ["Si", 0.4582, 0.9832, 0.7235], ["Si", 0.701, 0.4376, 0.7539], ["O", 0.5818, 0.6152, 0.8965], ["O", 0.3232, 0.7058, 0.6296], ["Si", 0.695, 0.9648, 0.7537], ["O", 0.9242, 0.3491, 0.8661], ["O", 0.0247, 0.1417, 0.8232], ["O", 0.8188, 0.3884, 0.7607], ["O", 0.0135, 0.6919, 0.6764], ["O", 0.1975, 0.859, 0.9634], ["O", 0.3153, 0.2987, 0.7437], ["O", 0.5535, 0.7382, 0.8527], ["Si", 0.0971, 0.7783, 0.8023], ["Si", 0.3223, 0.4301, 0.7256], ["O", 0.6062, 0.3573, 0.725], ["Zr", 0.0424, 0.8698, 0.6599], ["Zr", 0.6344, 0.8588, 0.8902], ["O", 0.7067, 0.3519, 0.8427], ["O", 0.743, 0.1269, 0.7422], ["O", 0.9442, 0.2004, 0.6731]]}, "structure_after_r2scan": {"lattice_angstrom": [[9.228, 5.328, 0.0], [-9.228, 5.328, 0.0], [0.0, 0.0, 46.161]], "sites_fractional": [["Si", 0.9974, 0.4992, 0.594], ["Si", 0.1626, 0.8317, 0.5927], ["Si", 0.9956, 0.9988, 0.5911], ["Si", 0.1622, 0.3298, 0.5936], ["Si", 0.3287, 0.6696, 0.5953], ["Si", 0.3328, 0.1661, 0.594], ["Si", 0.5003, 0.5036, 0.5954], ["Si", 0.667, 0.8325, 0.5928], ["Si", 0.4998, 0.9972, 0.5953], ["Si", 0.6668, 0.3288, 0.5949], ["Si", 0.8313, 0.6673, 0.5941], ["Si", 0.8342, 0.1638, 0.5922], ["C", 0.1634, 0.6654, 0.58], ["C", 0.334, 0.9993, 0.5811], ["C", 0.1664, 0.1655, 0.5798], ["C", 0.3302, 0.5, 0.5823], ["C", 0.4984, 0.8323, 0.5808], ["C", 0.5006, 0.3341, 0.5819], ["C", 0.6658, 0.6657, 0.5798], ["C", 0.8312, 0.9988, 0.5784], ["C", 0.6653, 0.1631, 0.5808], ["C", 0.83, 0.4989, 0.5808], ["C", 0.9966, 0.8326, 0.5796], ["C", 0.9986, 0.3332, 0.5799], ["Si", 0.1661, 0.6661, 0.5392], ["Si", 0.334, 0.9998, 0.5395], ["Si", 0.167, 0.1666, 0.5389], ["Si", 0.3327, 0.5002, 0.54], ["Si", 0.4994, 0.8332, 0.5395], ["Si", 0.5006, 0.334, 0.5399], ["Si", 0.6666, 0.6661, 0.5392], ["Si", 0.8327, 0.9996, 0.5383], ["Si", 0.6661, 0.1657, 0.5394], ["Si", 0.8323, 0.4998, 0.5395], ["Si", 0.9989, 0.8328, 0.5388], ["Si", 0.9999, 0.3337, 0.5391], ["C", 0.1667, 0.5, 0.5256], ["C", 0.3333, 0.8333, 0.5256], ["C", 0.1667, 1.0, 0.5256], ["C", 0.3333, 0.3333, 0.5256], ["C", 0.5, 0.6667, 0.5256], ["C", 0.5, 0.1667, 0.5256], ["C", 0.6667, 0.5, 0.5256], ["C", 0.8333, 0.8333, 0.5256], ["C", 0.6667, 1.0, 0.5256], ["C", 0.8333, 0.3333, 0.5256], ["C", 0.0, 0.6667, 0.5256], ["C", 0.0, 0.1667, 0.5256], ["Si", 0.1667, 0.5, 0.4846], ["Si", 0.3333, 0.8333, 0.4846], ["Si", 0.1667, 1.0, 0.4846], ["Si", 0.3333, 0.3333, 0.4846], ["Si", 0.5, 0.6667, 0.4846], ["Si", 0.5, 0.1667, 0.4846], ["Si", 0.6667, 0.5, 0.4846], ["Si", 0.8333, 0.8333, 0.4846], ["Si", 0.6667, 1.0, 0.4846], ["Si", 0.8333, 0.3333, 0.4846], ["Si", 0.0, 0.6667, 0.4846], ["Si", 0.0, 0.1667, 0.4846], ["C", 0.1667, 0.6667, 0.4709], ["C", 0.3333, 0.0, 0.4709], ["C", 0.1667, 0.1667, 0.4709], ["C", 0.3333, 0.5, 0.4709], ["C", 0.5, 0.8333, 0.4709], ["C", 0.5, 0.3333, 0.4709], ["C", 0.6667, 0.6667, 0.4709], ["C", 0.8333, 0.0, 0.4709], ["C", 0.6667, 0.1667, 0.4709], ["C", 0.8333, 0.5, 0.4709], ["C", 0.0, 0.8333, 0.4709], ["C", 0.0, 0.3333, 0.4709], ["Si", 0.1667, 0.6667, 0.43], ["Si", 0.3333, 0.0, 0.43], ["Si", 0.1667, 0.1667, 0.43], ["Si", 0.3333, 0.5, 0.43], ["Si", 0.5, 0.8333, 0.43], ["Si", 0.5, 0.3333, 0.43], ["Si", 0.6667, 0.6667, 0.43], ["Si", 0.8333, 0.0, 0.43], ["Si", 0.6667, 0.1667, 0.43], ["Si", 0.8333, 0.5, 0.43], ["Si", 0.0, 0.8333, 0.43], ["Si", 0.0, 0.3333, 0.43], ["C", 1.0, 0.5, 0.4165], ["C", 0.1667, 0.8333, 0.4165], ["C", 0.0, 0.0, 0.4165], ["C", 0.1667, 0.3333, 0.4165], ["C", 0.3333, 0.6667, 0.4165], ["C", 0.3333, 0.1667, 0.4165], ["C", 0.5, 0.5, 0.4165], ["C", 0.6667, 0.8333, 0.4165], ["C", 0.5, 1.0, 0.4165], ["C", 0.6667, 0.3333, 0.4165], ["C", 0.8333, 0.6667, 0.4165], ["C", 0.8333, 0.1667, 0.4165], ["Si", 1.0, 0.5, 0.3755], ["Si", 0.1667, 0.8333, 0.3755], ["Si", 0.0, 0.0, 0.3755], ["Si", 0.1667, 0.3333, 0.3755], ["Si", 0.3333, 0.6667, 0.3755], ["Si", 0.3333, 0.1667, 0.3755], ["Si", 0.5, 0.5, 0.3755], ["Si", 0.6667, 0.8333, 0.3755], ["Si", 0.5, 1.0, 0.3755], ["Si", 0.6667, 0.3333, 0.3755], ["Si", 0.8333, 0.6667, 0.3755], ["Si", 0.8333, 0.1667, 0.3755], ["C", 0.1667, 0.6667, 0.3618], ["C", 0.3333, 0.0, 0.3618], ["C", 0.1667, 0.1667, 0.3618], ["C", 0.3333, 0.5, 0.3618], ["C", 0.5, 0.8333, 0.3618], ["C", 0.5, 0.3333, 0.3618], ["C", 0.6667, 0.6667, 0.3618], ["C", 0.8333, 0.0, 0.3618], ["C", 0.6667, 0.1667, 0.3618], ["C", 0.8333, 0.5, 0.3618], ["C", 0.0, 0.8333, 0.3618], ["C", 0.0, 0.3333, 0.3618], ["H", 0.1667, 0.6667, 0.3386], ["H", 0.3333, 0.0, 0.3386], ["H", 0.1667, 0.1667, 0.3386], ["H", 0.3333, 0.5, 0.3386], ["H", 0.5, 0.8333, 0.3386], ["H", 0.5, 0.3333, 0.3386], ["H", 0.6667, 0.6667, 0.3386], ["H", 0.8333, 0.0, 0.3386], ["H", 0.6667, 0.1667, 0.3386], ["H", 0.8333, 0.5, 0.3386], ["H", 0.0, 0.8333, 0.3386], ["H", 0.0, 0.3333, 0.3386], ["Si", 0.0013, 0.5009, 0.0007], ["Si", 0.1717, 0.8372, 0.9996], ["Si", 0.0046, 0.9998, 0.9978], ["Si", 0.1651, 0.3332, 0.0002], ["Si", 0.3348, 0.669, 0.9993], ["Si", 0.3325, 0.1684, 0.9999], ["Si", 0.5018, 0.4997, 0.9994], ["Si", 0.6659, 0.8295, 0.9992], ["Si", 0.5026, 0.9994, 0.0025], ["Si", 0.6647, 0.3311, 0.9997], ["Si", 0.8352, 0.6656, 1.0], ["Si", 0.8362, 0.1713, 0.9992], ["C", 0.1678, 0.6687, 0.0131], ["C", 0.3355, 0.0025, 0.014], ["C", 0.1658, 0.1673, 0.0134], ["C", 0.3338, 0.5005, 0.0123], ["C", 0.5017, 0.8317, 0.0141], ["C", 0.4997, 0.3333, 0.0133], ["C", 0.6686, 0.6661, 0.0139], ["C", 0.8353, 0.0011, 0.0107], ["C", 0.6698, 0.1675, 0.0139], ["C", 0.8333, 0.4986, 0.0131], ["C", 0.0026, 0.8336, 0.0127], ["C", 0.0004, 0.3341, 0.0145], ["Si", 0.1668, 0.6673, 0.0542], ["Si", 0.3333, 0.0005, 0.0546], ["Si", 0.1661, 0.1666, 0.0542], ["Si", 0.3335, 0.5001, 0.0539], ["Si", 0.5003, 0.8323, 0.0546], ["Si", 0.4998, 0.3333, 0.0542], ["Si", 0.6668, 0.6664, 0.0544], ["Si", 0.8339, 0.0003, 0.0534], ["Si", 0.6678, 0.1671, 0.0546], ["Si", 0.833, 0.4996, 0.0543], ["Si", 0.0005, 0.8335, 0.054], ["Si", 0.9997, 0.333, 0.0548], ["C", 0.1667, 0.5, 0.0681], ["C", 0.3333, 0.8333, 0.0681], ["C", 0.1667, 1.0, 0.0681], ["C", 0.3333, 0.3333, 0.0681], ["C", 0.5, 0.6667, 0.0681], ["C", 0.5, 0.1667, 0.0681], ["C", 0.6667, 0.5, 0.0681], ["C", 0.8333, 0.8333, 0.0681], ["C", 0.6667, 1.0, 0.0681], ["C", 0.8333, 0.3333, 0.0681], ["C", 0.0, 0.6667, 0.0681], ["C", 0.0, 0.1667, 0.0681], ["Si", 0.1667, 0.5, 0.1091], ["Si", 0.3333, 0.8333, 0.1091], ["Si", 0.1667, 1.0, 0.1091], ["Si", 0.3333, 0.3333, 0.1091], ["Si", 0.5, 0.6667, 0.1091], ["Si", 0.5, 0.1667, 0.1091], ["Si", 0.6667, 0.5, 0.1091], ["Si", 0.8333, 0.8333, 0.1091], ["Si", 0.6667, 1.0, 0.1091], ["Si", 0.8333, 0.3333, 0.1091], ["Si", 0.0, 0.6667, 0.1091], ["Si", 0.0, 0.1667, 0.1091], ["C", 0.1667, 0.6667, 0.1228], ["C", 0.3333, 0.0, 0.1228], ["C", 0.1667, 0.1667, 0.1228], ["C", 0.3333, 0.5, 0.1228], ["C", 0.5, 0.8333, 0.1228], ["C", 0.5, 0.3333, 0.1228], ["C", 0.6667, 0.6667, 0.1228], ["C", 0.8333, 0.0, 0.1228], ["C", 0.6667, 0.1667, 0.1228], ["C", 0.8333, 0.5, 0.1228], ["C", 0.0, 0.8333, 0.1228], ["C", 0.0, 0.3333, 0.1228], ["Si", 0.1667, 0.6667, 0.1636], ["Si", 0.3333, 0.0, 0.1636], ["Si", 0.1667, 0.1667, 0.1636], ["Si", 0.3333, 0.5, 0.1636], ["Si", 0.5, 0.8333, 0.1636], ["Si", 0.5, 0.3333, 0.1636], ["Si", 0.6667, 0.6667, 0.1636], ["Si", 0.8333, 0.0, 0.1636], ["Si", 0.6667, 0.1667, 0.1636], ["Si", 0.8333, 0.5, 0.1636], ["Si", 0.0, 0.8333, 0.1636], ["Si", 0.0, 0.3333, 0.1636], ["C", 1.0, 0.5, 0.1772], ["C", 0.1667, 0.8333, 0.1772], ["C", 0.0, 0.0, 0.1772], ["C", 0.1667, 0.3333, 0.1772], ["C", 0.3333, 0.6667, 0.1772], ["C", 0.3333, 0.1667, 0.1772], ["C", 0.5, 0.5, 0.1772], ["C", 0.6667, 0.8333, 0.1772], ["C", 0.5, 1.0, 0.1772], ["C", 0.6667, 0.3333, 0.1772], ["C", 0.8333, 0.6667, 0.1772], ["C", 0.8333, 0.1667, 0.1772], ["Si", 1.0, 0.5, 0.2182], ["Si", 0.1667, 0.8333, 0.2182], ["Si", 0.0, 0.0, 0.2182], ["Si", 0.1667, 0.3333, 0.2182], ["Si", 0.3333, 0.6667, 0.2182], ["Si", 0.3333, 0.1667, 0.2182], ["Si", 0.5, 0.5, 0.2182], ["Si", 0.6667, 0.8333, 0.2182], ["Si", 0.5, 1.0, 0.2182], ["Si", 0.6667, 0.3333, 0.2182], ["Si", 0.8333, 0.6667, 0.2182], ["Si", 0.8333, 0.1667, 0.2182], ["C", 0.1667, 0.6667, 0.2318], ["C", 0.3333, 0.0, 0.2318], ["C", 0.1667, 0.1667, 0.2318], ["C", 0.3333, 0.5, 0.2318], ["C", 0.5, 0.8333, 0.2318], ["C", 0.5, 0.3333, 0.2318], ["C", 0.6667, 0.6667, 0.2318], ["C", 0.8333, 0.0, 0.2318], ["C", 0.6667, 0.1667, 0.2318], ["C", 0.8333, 0.5, 0.2318], ["C", 0.0, 0.8333, 0.2318], ["C", 0.0, 0.3333, 0.2318], ["H", 0.1667, 0.6667, 0.255], ["H", 0.3333, 0.0, 0.255], ["H", 0.1667, 0.1667, 0.255], ["H", 0.3333, 0.5, 0.255], ["H", 0.5, 0.8333, 0.255], ["H", 0.5, 0.3333, 0.255], ["H", 0.6667, 0.6667, 0.255], ["H", 0.8333, 0.0, 0.255], ["H", 0.6667, 0.1667, 0.255], ["H", 0.8333, 0.5, 0.255], ["H", 0.0, 0.8333, 0.255], ["H", 0.0, 0.3333, 0.255], ["O", 0.8027, 0.9727, 0.8698], ["O", 0.1916, 0.3367, 0.7035], ["O", 0.2872, 0.527, 0.7464], ["Zr", 0.2466, 0.6854, 0.7503], ["Si", 0.8527, 0.6417, 0.8524], ["Zr", 0.1883, 0.012, 0.9369], ["O", 0.955, 0.6411, 0.8261], ["O", 0.7754, 0.5771, 0.7487], ["Si", 0.8704, 0.8969, 0.714], ["O", 0.9848, 0.4963, 0.6291], ["O", 0.3124, 0.8549, 0.8534], ["O", 0.4265, 0.4011, 0.8539], ["Si", 0.0208, 0.2276, 0.7068], ["Si", 0.2479, 0.7454, 0.8816], ["O", 0.1919, 0.7076, 0.7907], ["O", 0.3367, 0.687, 0.9641], ["O", 0.0504, 0.6329, 0.7374], ["Zr", 0.2724, 0.1213, 0.7746], ["O", 0.2915, 0.235, 0.8099], ["O", 0.3161, 0.1629, 0.9647], ["O", 0.382, 0.742, 0.8981], ["O", 0.6822, 0.5758, 0.8424], ["O", 0.8399, 0.8514, 0.6796], ["O", 0.9222, 0.8043, 0.8641], ["Si", 0.2992, 0.1397, 0.6633], ["O", 0.5046, 0.7579, 0.6752], ["O", 0.0064, 0.4877, 0.9651], ["Si", 0.0088, 0.3493, 0.9509], ["Si", 0.0209, 0.1561, 0.6461], ["Si", 0.945, 0.6955, 0.7459], ["O", 0.6814, 0.3136, 0.6307], ["O", 0.984, 0.0039, 0.6275], ["O", 0.3715, 0.0265, 0.744], ["O", 0.5128, 0.5275, 0.6304], ["O", 0.1397, 0.331, 0.9646], ["O", 0.853, 0.2041, 0.9623], ["Si", 0.9109, 0.9244, 0.8846], ["Zr", 0.3762, 0.8308, 0.6636], ["Si", 0.5464, 0.4017, 0.7002], ["O", 0.5729, 0.3654, 0.7836], ["O", 0.6543, 0.3139, 0.9647], ["O", 0.0269, 0.9954, 0.9626], ["Zr", 0.5097, 0.3044, 0.8256], ["O", 0.7753, 0.9537, 0.7841], ["Si", 0.0642, 0.4101, 0.8822], ["O", 0.1651, 0.3485, 0.8711], ["O", 0.5041, 0.8739, 0.7494], ["O", 0.544, 0.0295, 0.6934], ["O", 0.8314, 0.6608, 0.9644], ["O", 0.0785, 0.049, 0.891], ["O", 0.9504, 0.2287, 0.781], ["O", 0.4307, 0.0848, 0.8101], ["O", 0.7208, 0.8475, 0.7312], ["Zr", 0.849, 0.5074, 0.6577], ["O", 0.6782, 0.834, 0.6277], ["O", 0.1912, 0.8087, 0.9073], ["O", 0.9625, 0.8221, 0.7239], ["Zr", 0.183, 0.1973, 0.8513], ["O", 0.7025, 0.282, 0.9017], ["O", 0.134, 0.1165, 0.6675], ["O", 0.8077, 0.8393, 0.9124], ["O", 0.5103, 0.0002, 0.6324], ["O", 0.4682, 0.4901, 0.712], ["Zr", 0.6773, 0.6588, 0.9413], ["O", 0.8442, 0.5306, 0.8769], ["Si", 0.9485, 0.081, 0.7928], ["O", 0.5102, 0.9953, 0.9674], ["Zr", 0.6077, 0.1601, 0.9351], ["Si", 0.7794, 0.3562, 0.8721], ["O", 0.1373, 0.301, 0.629], ["O", 0.9656, 0.3143, 0.7266], ["O", 0.165, 0.9157, 0.817], ["O", 0.1349, 0.5801, 0.8732], ["Zr", 0.6293, 0.6891, 0.6586], ["Zr", 0.3671, 0.843, 0.9364], ["O", 0.7887, 0.3298, 0.6815], ["O", 0.9726, 0.0691, 0.7194], ["O", 0.3192, 0.8045, 0.7103], ["O", 0.3973, 0.0589, 0.924], ["Si", 0.5446, 0.5682, 0.8624], ["O", 0.0623, 0.0524, 0.7744], ["O", 0.4296, 0.2629, 0.6815], ["O", 0.837, 0.6755, 0.6307], ["O", 0.2625, 0.9774, 0.6728], ["O", 0.6724, 0.5215, 0.6791], ["O", 0.3358, 0.1689, 0.6293], ["O", 0.0287, 0.3737, 0.9165], ["O", 0.6598, 0.8076, 0.9638], ["Si", 0.8639, 0.2545, 0.7552], ["O", 0.8458, 0.1526, 0.6282], ["O", 0.5902, 0.9663, 0.9176], ["O", 0.329, 0.1179, 0.8566], ["O", 0.9944, 0.7729, 0.7769], ["O", 0.1494, 0.8335, 0.6276], ["Si", 0.317, 0.9893, 0.8359], ["O", 0.5144, 0.5061, 0.9641], ["Zr", 0.6999, 0.1594, 0.6592], ["Si", 0.4485, 0.9614, 0.7241], ["Si", 0.6823, 0.4059, 0.7568], ["O", 0.5816, 0.6047, 0.8972], ["O", 0.3218, 0.6948, 0.6302], ["Si", 0.6819, 0.9376, 0.7548], ["O", 0.9116, 0.3285, 0.8651], ["O", 0.0039, 0.1046, 0.826], ["O", 0.8007, 0.3568, 0.7641], ["O", 0.0018, 0.6814, 0.6772], ["O", 0.1935, 0.8562, 0.9634], ["O", 0.3081, 0.2819, 0.7483], ["O", 0.5282, 0.7047, 0.8535], ["Si", 0.077, 0.7514, 0.8039], ["Si", 0.313, 0.4095, 0.7292], ["O", 0.5982, 0.3368, 0.7262], ["Zr", 0.0377, 0.859, 0.6595], ["Zr", 0.6174, 0.8365, 0.8895], ["O", 0.6676, 0.2982, 0.8454], ["O", 0.73, 0.1006, 0.7442], ["O", 0.9418, 0.1862, 0.6745]]}, "definitions": "The barrier for holes is the channel's valence edge less the insulator's, and that for electrons is the insulator's conduction edge less the channel's. By our own rule, the glass's valence edge passes over one filled level for every 20 anions, which in oxides usually puts it 0.2 to 0.7 eV under the highest, and with nitrogen can put it further. Its conduction edge passes over up to as many empty levels that are spread over fewer than ten atoms.", "run_times": ["r²SCAN and HSE06 on the channel's crystal (8 atoms): 8 s on 16 vCPUs (Intel Xeon).", "melt, quench and vibrations of the glass with PET-MAD, 6 runs (105 atoms): 914 to 1,838 s each on 4 vCPUs (AMD EPYC, Intel Xeon).", "r²SCAN relaxation of the glass in the DFT code, 6 runs (105 atoms): 167 to 313 s each on 16 vCPUs (AMD EPYC).", "levels of the glass in the DFT code, once with HSE06 and twice with dielectric-dependent PBE0, 6 runs (105 atoms): 193 to 270 s each on 16 vCPUs (AMD EPYC).", "melt and quench of the insulator on the channel with PET-MAD, 10 runs (285 atoms): 733 to 1,445 s each on 16 vCPUs (AMD EPYC, Intel Xeon).", "r²SCAN relaxation of the stack in the DFT code, 10 runs (381 atoms): 179 to 457 s each on 16 vCPUs (AMD EPYC, Intel Xeon)."]}